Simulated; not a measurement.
{"formula": "Li4BeN2", "space_group": "R-3m", "property": "band gap", "method": {"name": "HSE06, without phonons or spin–orbit coupling, but for the values that name the coupling", "program": "dft", "known_error": "In our tests on 150 semiconductors to which it gave 1 to 4 eV, HSE06 missed the measured gap by 0.3 eV on average, and was up to about 1 eV too narrow in ionic ones."}, "notes": ["Coordinates of k are in the reciprocal axes of the conventional cell."], "structure": {"cell": {"a": 3.591, "c": 17.372}, "sites": [["Li", "6c", 0, 0, 0.2042], ["Li", "6c", 0, 0, 0.4079], ["Be", "3a", 0, 0, 0], ["N", "6c", 0, 0, 0.0879]], "relaxed_in": "r²SCAN", "starting_structure": "a calculated one, made by putting other elements into a structure from the Materials Project or the Crystallography Open Database and relaxing it with the learned potential PET-OMat"}, "values": {"band_gap_eV": 3.04, "gap_type": "indirect", "valence_top_at": "zone-boundary point k = (0, 0, 1.5)", "conduction_bottom_at": "zone-boundary point k = (0.5, 0, 0.5)", "least_direct_gap_eV": 3.59, "least_direct_gap_at": "Γ", "band_gap_with_spin_orbit_eV": 3.03}, "ground_state": {"method": "r²SCAN", "program": "dft", "energy_above_hull_meV_per_atom": 0, "band_gap_eV": 2.5, "magnetic_order": "none"}, "notes_on_the_results": {"notes": ["The gap with spin–orbit coupling is HSE06's, less the 0.01 eV that the coupling takes from the gap in r²SCAN on this structure."]}, "run_times": {"this_property": ["HSE06 single point with band energies (7 atoms, 196 k-points, bands at 1 k-point): 3 s on 16 vCPUs (Intel Xeon 6975P-C).", "r²SCAN+SOC single point with band energies (7 atoms, 196 k-points, with a search for the band edges over many further k-points): 6 s on 16 vCPUs (AMD EPYC).", "Together these used 2.4 vCPU-minutes.", "Of these, the runs added for a study of the band edges with spin–orbit coupling (methods run: r²SCAN+SOC) used 96 vCPU-seconds.", "A calculation may also rest on runs that weren't added for it."]}}